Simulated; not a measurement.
{"formula": "AuCdSb", "space_group": "F-43m", "property": "Seebeck coefficient against doping and temperature", "of": {"carriers": "electrons"}, "method": {"name": "Boltzmann equation at a constant relaxation time, on HSE06's bands with spin–orbit coupling, as our own script fitted them to its levels and r²SCAN's", "program": "The DFT code and BoltzTraP2 26.3.1", "known_error": "In our tests on five undoped semimetals at 300 K, it had the wrong sign in two, and missed the measured coefficients by 8 to 79 μV/K, while it gave another, Fe₂VAl, a false gap of about 1 eV. In later tests with the DFT code on ScAs and WSi₂, whose bands overlap by over 1 eV, it had the right signs, and missed their small coefficients by up to 7 μV/K. Our only test on a doped crystal whose bands overlap by over 0.1 eV in r²SCAN was Cu₃SbSe₄, which is really a semiconductor, and there it missed measured coefficients by up to 370 μV/K."}, "notes": ["Each mass is that of one parabolic band with as many electrons and the same conductivity or Seebeck coefficient. Those are of the electrons alone, and count the undoped crystal's own among them.", "While one sign of carrier conducts, the coefficient depends on how the relaxation time changes with energy, and not on its length. The second set of values has scattering in proportion to the density of states, which in doped crystals missed measurements by more, nearly always falling short, and sometimes had the wrong sign. Among undoped semimetals it had the measured sign in CoSi, NbP, NbAs, TaAs and ScAs, but on r²SCAN's bands not in Fe₂VAl.", "Doping only moves the Fermi level in the static crystal's bands, which is crude at 10²¹ per cm³. Phonon drag and polarons are left out, and whether the crystal can be so doped or so heated isn't calculated."], "caution": "Some of these results are doubtful; see the notes after them.", "values": {"net_doping_per_cm3": [1e+18, 1e+19, 1e+20, 1e+21], "seebeck_coefficient_microvolt_per_K": {"300 K": [4, 4, 4, 2], "600 K": [6, 6, 6, 2], "900 K": [7, 7, 6, 1]}, "seebeck_coefficient_with_scattering_by_density_of_states_microvolt_per_K": {"300 K": [4, 4, 4, 1], "600 K": [6, 6, 5, 0], "900 K": [5, 5, 5, -1]}, "conductivity_over_relaxation_time_1e18_per_ohm_m_s": {"300 K": [400, 400, 400, 380], "600 K": [400, 400, 400, 390], "900 K": [410, 410, 410, 400]}, "undoped_seebeck_coefficient_microvolt_per_K": {"300 K": 4, "600 K": 6, "900 K": 7}, "undoped_seebeck_coefficient_with_scattering_by_density_of_states_microvolt_per_K": {"300 K": 4, "600 K": 6, "900 K": 5}, "undoped_conductivity_over_relaxation_time_1e18_per_ohm_m_s": {"300 K": 400, "600 K": 400, "900 K": 410}, "undoped_carriers_of_each_sign_per_cm3": {"300 K": 1.9e+21, "600 K": 1.9e+21, "900 K": 2e+21}, "fermi_level_above_the_conduction_band_bottom_eV": {"300 K": [0.84, 0.84, 0.85, 0.95], "600 K": [0.84, 0.84, 0.85, 0.95], "900 K": [0.84, 0.84, 0.85, 0.95]}, "conductivity_mass_in_electron_masses": {"300 K": [0.28, 0.28, 0.28, 0.3], "600 K": [0.28, 0.28, 0.29, 0.3], "900 K": [0.28, 0.28, 0.29, 0.29]}, "seebeck_mass_in_electron_masses": {"300 K": [0.57, 0.57, 0.57, 0.63], "600 K": [0.6, 0.6, 0.61, 0.71], "900 K": [0.64, 0.64, 0.65, 0.75]}, "overlap_of_these_bands_eV": 1.82}, "structure": {"cell": {"a": 6.605}, "sites": [["Au", "4a", 0, 0, 0], ["Cd", "4c", 0.25, 0.25, 0.25], ["Sb", "4d", 0.75, 0.75, 0.75]], "relaxed_in": "r²SCAN", "starting_structure": "a calculated one from the Materials Project"}, "ground_state": {"method": "r²SCAN", "program": "dft", "energy_above_hull_meV_per_atom": 8, "magnetic_order": "none"}, "notes_on_the_results": {"notes": ["The bands are r²SCAN's, corrected by a fit to HSE06's own levels at 65 k-points. Near the edges the fit misses a point that is left out of it by about 5 meV, on average.", "The bands have an overlap of 1.82 eV, against an overlap of 1.65 eV in r²SCAN with spin–orbit coupling. A narrow gap or an overlap can change much with the method, and these results with it.", "Within 0.3 eV of their bottom, the conduction bands have minima at X (3 valleys). Valleys with a barrier of under 15 meV between them count as one.", "BoltzTraP2 interpolated the bands from 639 k-points that symmetry leaves distinct, and misses further points in and around the overlap by about 5 meV.", "If the real crystal has a gap, even HSE06 may leave it too narrow or closed, since the structure was relaxed without one, which can move the bonds that set it.", "The undoped crystal's own electrons and holes change the coefficient by 10 μV/K or more up to 10²¹ per cm³ at 300 K, up to 10²¹ at 600 K and up to 10²¹ at 900 K, and the second set's often at heavier doping and lower temperature too. Those values, of which some even have their sign reversed, hang on the overlap, and on giving electrons and holes the same relaxation time.", "The undoped values hang on the overlap, and the coefficient above all on the assumption that electrons and holes have the same relaxation time.", "No doping that was calculated gives the coefficient the carriers' own sign, so they have no power factor."]}, "run_times": {"this_property": ["r²SCAN+SOC single point with band energies, 9 runs (3 atoms, 9×9×9 k-mesh): from 12 s (bands at 4 k-points) to 30 s (bands at 136 k-points) on 4 vCPUs (AMD EPYC), summing to 3.0 min.", "Gaussian-process model of a hybrid's correction to the bands, 4 runs: 2 s each on 4 vCPUs (AMD EPYC), summing to 8 s.", "HSE06+SOC single point with band energies, 3 runs (3 atoms, 5×5×5 k-mesh, light settings): from 47 s to 73 s (both of those: bands at 17 k-points) on 16 vCPUs (AMD EPYC), summing to 3.0 min.", "BoltzTraP2, band interpolation and Boltzmann transport (3 atoms, 10 bands, 639 irreducible k-points): 31 s on 4 vCPUs (AMD EPYC).", "BoltzTraP2, band interpolation and search for valleys (3 atoms, 10 bands, 639 irreducible k-points): 28 s on 4 vCPUs (AMD EPYC).", "Together these used 65 vCPU-minutes."]}}